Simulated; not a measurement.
{"formula": "K3SnTe3", "space_group": "P2_1/c", "property": "spin–orbit splittings at the band edges", "method": {"name": "r²SCAN with spin–orbit coupling", "program": "dft", "known_error": "In our tests on 11 semiconductors with no atom heavier than tellurium, r²SCAN's split-off energies were typically 5% under the measured ones (in Carrier and Wei, arXiv:cond-mat/0403409), while its gaps are usually too narrow, and its spin splittings have had only one test against measurement (Sakano et al., arXiv:1205.3005)."}, "notes": ["The bands, and so the gap, were made self-consistent with spin–orbit coupling, with no atom moved.", "The crystal has an inversion, which with time reversal keeps every level twofold, so no band's spins are split.", "Coordinates of k are in the reciprocal axes of the conventional cell.", "The remaining notes are on the crystal's structure and ground state.", "The gap in r²SCAN+rVV10 is typically 20 to 30% too narrow, by our tests."], "values": {"r²SCAN_gap_without_the_coupling_eV": 1.63, "r²SCAN_gap_with_the_coupling_eV": 1.55, "valence_top_at": "zone-boundary point k = (0.5, 0, 0)", "conduction_bottom_at": "near k = (0.25, 0, −0.5)", "valence_spin_splitting_meV": 0, "valence_spin_splitting_coefficient_α_eV_Å": 0, "conduction_spin_splitting_meV": 0, "conduction_spin_splitting_coefficient_α_eV_Å": 0}, "structure": {"cell": {"a": 9.536, "b": 13.579, "c": 9.538, "beta": 116.34}, "sites": [["K", "4e", 0.003, 0.1553, 0.4883], ["K", "4e", 0.2254, 0.0658, 0.2032], ["K", "4e", 0.4407, 0.7179, 0.7979], ["Sn", "4e", 0.3464, 0.0083, 0.876], ["Te", "4e", 0.1685, 0.6341, 0.4262], ["Te", "4e", 0.2415, 0.1957, 0.8798], ["Te", "4e", 0.3553, 0.5266, 0.0964]], "relaxed_in": "r²SCAN+rVV10", "starting_structure": "a measured one from the Crystallography Open Database"}, "ground_state": {"method": "r²SCAN+rVV10", "program": "dft", "energy_above_hull_meV_per_atom": 0, "magnetic_order": "none"}, "notes_on_the_results": {"notes": ["Without the coupling, neither edge is a threefold level that lies clear of the other bands, so no split-off energy is given."]}, "run_times": {"this_property": ["r²SCAN single point (28 atoms, 12 k-points): 34 s on 4 vCPUs (AMD EPYC).", "r²SCAN single point (28 atoms, 48 k-points): 28 s on 16 vCPUs (AMD EPYC).", "r²SCAN single point with band energies, 2 runs (28 atoms, 12 k-points): 30 s (bands at 32 k-points) and 34 s (bands at 35 k-points) on 16 vCPUs (AMD EPYC).", "r²SCAN+SOC single point with band energies (28 atoms, 12 k-points, with a search for the band edges over many further k-points): 48 s on 16 vCPUs (AMD EPYC).", "Together these used 40 vCPU-minutes."]}}